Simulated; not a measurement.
{"formula": "Rb4CdBr6", "space_group": "R-3c", "property": "effective masses", "method": {"name": "r²SCAN+rVV10 without spin–orbit coupling or phonons, as the bare bands' conductivity masses, averaged over each edge's carriers at 300 K", "program": "The DFT code and BoltzTraP2 26.3.1", "known_error": "We have no test on bands as narrow as its holes', whose masses depend strongly on the functional, and whose real carriers often hop as small polarons, while in our tests the electrons' masses of 12 semiconductors were 8% off HSE06's."}, "notes": ["A carrier's mass is the harmonic mean over directions.", "The distance to the next band is the least at one k-point, among the states within 0.1 eV of the edge.", "Coordinates of k are in the reciprocal axes of the conventional cell.", "The remaining notes are on the crystal's structure and ground state.", "The gap of a halide in r²SCAN+rVV10 is typically 25 to 35% too narrow, by our tests."], "values": {"electron_mass_mₑ": 0.46, "electron_masses_by_direction_mₑ": {"in the ab plane": 0.47, "along c": 0.46}, "electron_density_of_states_mass_mₑ": 0.45, "effective_density_of_conduction_states_at_300_K_per_cm3": 7.5e+18, "conduction_bottom_at": "Γ", "distance_to_the_next_conduction_band_eV": 0.66, "hole_mass_mₑ": 7.3, "hole_masses_by_direction_mₑ": {"in the ab plane": 5.7, "along c": 16}, "hole_density_of_states_mass_mₑ": 13, "effective_density_of_valence_states_at_300_K_per_cm3": 1.2e+21, "valence_top_at": "zone-boundary point k = (0, 0.5, 1)", "distance_to_the_next_valence_band_eV": 0.0}, "structure": {"cell": {"a": 12.919, "c": 16.189}, "sites": [["Rb", "6a", 0, 0, 0.25], ["Rb", "18e", 0.3773, 0, 0.25], ["Cd", "6b", 0, 0, 0], ["Br", "36f", 0.0304, 0.1908, 0.4]], "relaxed_in": "r²SCAN+rVV10", "starting_structure": "a measured one from the Crystallography Open Database"}, "ground_state": {"method": "r²SCAN+rVV10", "program": "dft", "energy_above_hull_meV_per_atom": 0, "magnetic_order": "none"}, "run_times": {"this_property": ["r²SCAN+rVV10 single point with band energies, 6 runs (22 atoms, 3×3×3 k-mesh): from 10 s (bands at 19 k-points) to 61 s (bands at 320 k-points) on 16 vCPUs, summing to 3.6 min.", "r²SCAN+rVV10 single point with band energies (22 atoms, 3×3×3 k-mesh, bands at 1 k-point): 14 s on 4 vCPUs (AMD EPYC).", "BoltzTraP2, band interpolation and Boltzmann transport (22 atoms, 14 bands, 326 irreducible k-points): 9 s on 4 vCPUs (AMD EPYC).", "Together these used 59 vCPU-minutes."]}}